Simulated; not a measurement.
{"property": "core-level binding energies and their shifts (XPS)", "surface": "Si(100)-(2×1), with one NH₂ and one H on each dimer, and every NH₂ on the same side of the row", "species": "MgCp2 (bis(cyclopentadienyl)magnesium), adsorbed whole. Its Mg is bonded to 2 N of the surface. Within the adsorbate 3 Mg–C bonds opened.", "structure_from": "r²SCAN+rVV10 in our DFT code relaxed it, after a search with a learned potential. It's the lowest structure found in which the adsorbate stays whole, and its reactions, which may lead lower, weren't searched for. In that functional it lies at -0.91 eV from the clean slab and the free adsorbate.", "series": ["Core levels after adsorption of the compounds MCp2 on Si(100)-(2×1), with one NH₂ and one H on each dimer, and every NH₂ on the same side of the row, changing the central atom M", "Core levels after adsorption of MgCp2 on Si(100), changing how the surface is ended"], "slab": "The slab was cut from the bulk crystal, with 7 atomic layers and an H-capped back. The lowest 2 layers and their H are held. The top's arrangement is the lowest in DFT of several that annealing with the learned potential PET-MAD-S proposed. Here its cell has 56 Si, 38 H, 4 N, Mg and 10 C in all, on 1.18 nm², which makes 0.85 of the added species per nm².", "definition": "A binding energy is the energy that takes one electron out of that atom's core shell, with the other electrons relaxed and the nuclei held, as in the main line of an X-ray photoelectron spectrum (XPS). It counts from the clean face's vacuum level, with the substrate's own lines held where they are on the clean face, as spectra are aligned in practice. A measured spectrum counts from the sample's Fermi level, and so lies several eV lower, so it's the distances between the lines here, the substrate's included, that compare with one. A shift is this line less the other, so that a positive one is a higher binding energy. Its initial-state part is the change in the depth of the shell's Kohn–Sham level without a hole, and its final-state part is the rest, which is negative where the hole is better screened. Satellites, multiplets and vibrations are left out.", "method": "Plane-wave PAW DFT in VASP 6.6.1, in r²SCAN, HSE06 and PBEsol, all on that one structure, with a cutoff of 450 eV, real-space projectors, Gaussian smearing of 0.05 eV, a shifted 2×2 mesh, and the Coulomb kernel cut off across the vacuum. The PAW files are Si_GW, H, N_GW, Mg_GW and C. Each energy is the difference of two self-consistent total energies, with and without the hole (ΔSCF). The hole is spherical and has no spin, and the rest of the core is frozen. The runs have no spin. The electron leaves the slab. Our own classical correction turns the thin slab, with a hole in every cell, into a thick solid with one hole. It treats the hole as a charge in a layered dielectric (after Komsa and Pasquarello, Phys. Rev. Lett. 110, 095505, 2013), whose permittivity is the slab's own answer to a field in r²SCAN. With a hole the bands' fillings are held, with few or no empty bands, so VASP's warnings of too few bands and of their order are expected. The energy is minimised until a step gains under 3 meV, or for at most 16 steps (twice, if those still gain over 30), in PBEsol from the ground state's orbitals, and then in each other functional from the last one's. That aims at the state which grows out of the ground state, though where the hole pulls an empty level down, electrons can drift into it. HSE06 took one point of that mesh, plus r²SCAN's change from there to the whole mesh. Charges are Bader's, from critic2, and count the hole's own. They're only a rough guide to a shift, since a hole makes its atom's basin swell, and the border between two atoms of one element moves easily. So a species' gain of Bader electrons overstates what the hole draws from the slab, most of all where its atom is bonded to the surface. A bond here is a distance within about 0.4 Å of the sum of two covalent radii.", "scale": "The calculation gives only differences, so each functional is made to match one measured line of each element, which no shift depends on: Mg 2p3/2 at 49.5 eV from the Fermi level in magnesium (as given by the X-Ray Data Booklet), with HSE06 made to match r²SCAN on MgCp2 gas instead; C 1s at 290.84 eV in CH4 gas (as given by Wang and Chong, 2025); N 1s at 405.52 eV in NH3 gas (as given by Jana and Herbert, 2023); Si 2p3/2 at 107.1 eV in SiH4 gas (our estimate from the 107.3 eV that Ozaki et al., 2016 give for Si 2p, which we take for the doublet's centre). ", "known_errors": "Our lab check was on bare and ended faces of Si, Ge, diamond and SiC, small organic molecules on Si and Ge, and bare III–V faces. r²SCAN missed 31 measured shifts between two lines of one element in one sample by 0.12 eV on average, or 25% of their mean size (HSE06 by 0.12 eV and PBEsol by 0.14 eV), and by 0.6 at most, and had the right sign in 24 of the 25 of 0.2 eV or more. It missed 6 distances between lines of unlike elements by 0.17 eV on average, or 0.06% (HSE06 by 0.16 eV and PBEsol by 0.24 eV), and by 0.3 at most. In a change of those from one species or surface to another it missed by 0.23 eV, or 25% of the changes' mean size. That met our own marks. It had no case like this one, with such a species on this sort of substrate, so these values' errors may be larger. The scale of Mg is set in a metallic crystal, and carries over to other materials less well. On such scales r²SCAN's binding energies of gases were off from measurements by -0.1 to +0.1 eV for Sn, -1.2 to -0.3 eV for Ti, -1.1 to -0.3 eV for Cr, +0.3 to +0.4 eV for Fe and +0.2 to +0.9 eV for Co (at most 0.3%), and no other element was tested. A distance between such a line and another element's has that error too, and shifts between like compounds should be surer. On the molecules by which we chose the PAW files, r²SCAN's shifts differed on average from those of all-electron PySCF, whose whole core relaxes, by 0.29 eV for Mg (12%; 4 molecules; 0.07 eV in the final-state part alone), 0.05 eV for C (1%; 10 molecules; 0.03 eV in the final-state part alone), 0.04 eV for N (1%; 8 molecules; 0.02 eV in the final-state part alone) and 0.18 eV for Si (7%; 6 molecules; 0.11 eV in the final-state part alone). In tests on a few insulators and semiconductors, a line moved by 0.03 eV on average and 0.16 at most with the holes twice as far apart, at the same coverage (21 holes, in PBEsol); by 0.03 eV on average and 0.10 at most with a thicker slab (9 holes, in PBEsol); by 0.01 eV on average and 0.08 at most with a finer k-mesh (15 holes, in PBEsol); by 0.03 eV on average and 0.13 at most with a cutoff of 600 eV and exact projectors (9 holes, in r²SCAN). No shift of a surface species from a free molecule was checked against measurements, and such a one also has the error of the face's vacuum level. The lines are for this coverage, and include the field of the species in the other cells. In three PBEsol tests outside metals, a quarter of the coverage moved a line by 0.14 to 0.37 eV, or 14 to 27% of the species' change to the vacuum level. A line also depends on its structure: bonds 0.02 Å shorter moved one molecule's Hf 4f by 0.22 eV.", "doubts_on_the_structure": ["It counts as whole, but has 3 Mg–C bonds stretched by over 18%, and so has gone part of the way to a reaction."], "substrate": {"about": "Its own lines are of a hole on one atom near the clean slab's middle, which is only 6 Å under its outermost atoms, moved by their initial-state shifts to the mean of that element's atoms there.", "binding_energy_eV": {"Si 2p3/2": {"r²SCAN": 103.25, "HSE06": 103.36, "PBEsol": 103.39}}, "standard_deviation_of_those_atoms'_levels_in_r²SCAN_eV": {"Si": 0.16}, "electronic_permittivity_in_the_slab's_middle_in_r²SCAN": 11.3, "change_of_the_vacuum_level_from_the_clean_face's_in_r²SCAN_eV": 1.0}, "lines": [{"line": "Mg 2p3/2", "atom": "Mg1", "which_is": "Mg in MgCp2, bonded to 7 C, and to 2 N of the surface", "atoms_like_it_with_itself": 1, "bond_lengths_ang": {"C": "2.38 to 2.48", "surface N": [2.25, 2.26]}, "height_over_the_clean_face's_outermost_heavy_atom_ang": 1.5, "binding_energy_eV": {"r²SCAN": 54.42, "HSE06": 54.45, "PBEsol": 54.18}, "shifts": [{"from": "free MgCp2's Mg bonded to 10 C", "eV": {"r²SCAN": -2.25, "HSE06": -2.21, "PBEsol": -2.32}, "initial-state_part_in_r²SCAN_eV": -0.86, "final-state_part_in_r²SCAN_eV": -1.39}], "in_r²SCAN": {"bader_charge_without_and_with_the_hole_e": [1.67, 2.07], "species'_gain_of_bader_electrons_with_the_hole": 0.21, "correction_for_the_hole's_images_already_included_eV": 3.13}}, {"line": "C 1s", "atom": "C2", "which_is": "C in MgCp2, bonded to H, 2 C and Mg", "atoms_like_it_with_itself": 7, "bond_lengths_ang": {"H": [1.08], "C": [1.41, 1.41], "Mg": [2.48]}, "height_over_the_clean_face's_outermost_heavy_atom_ang": 3.4, "binding_energy_eV": {"r²SCAN": 287.62, "HSE06": 287.65, "PBEsol": 287.72}, "shifts": [{"from": "free MgCp2's C bonded to H, 2 C and Mg", "eV": {"r²SCAN": -2.35, "HSE06": -2.36, "PBEsol": -2.36}, "initial-state_part_in_r²SCAN_eV": -1.12, "final-state_part_in_r²SCAN_eV": -1.23}], "in_r²SCAN": {"bader_charge_without_and_with_the_hole_e": [-0.15, -1.28], "species'_gain_of_bader_electrons_with_the_hole": 0.1, "range_of_the_like_atoms'_initial-state_shifts_from_this_one_eV": [-0.2, 0.1], "correction_for_the_hole's_images_already_included_eV": 3.37}}, {"line": "C 1s", "atom": "C3", "which_is": "C in MgCp2, bonded to H and 2 C", "atoms_like_it_with_itself": 3, "bond_lengths_ang": {"H": [1.08], "C": [1.41, 1.41]}, "height_over_the_clean_face's_outermost_heavy_atom_ang": 1.8, "binding_energy_eV": {"r²SCAN": 287.13, "HSE06": 287.15, "PBEsol": 287.26}, "shifts": [{"from": "free MgCp2's C bonded to H, 2 C and Mg", "eV": {"r²SCAN": -2.84, "HSE06": -2.86, "PBEsol": -2.82}, "initial-state_part_in_r²SCAN_eV": -1.38, "final-state_part_in_r²SCAN_eV": -1.46}], "in_r²SCAN": {"bader_charge_without_and_with_the_hole_e": [-0.15, -1.26], "species'_gain_of_bader_electrons_with_the_hole": 0.12, "correction_for_the_hole's_images_already_included_eV": 3.18}}, {"line": "N 1s", "atom": "N4", "which_is": "surface N bonded to 2 H and Si, and to Mg of the species", "atoms_like_it_with_itself": 2, "bond_lengths_ang": {"H": [1.02, 1.03], "Si": [1.79], "species Mg": [2.26]}, "height_over_the_clean_face's_outermost_heavy_atom_ang": 0.0, "binding_energy_eV": {"r²SCAN": 402.67, "HSE06": 402.68, "PBEsol": 402.64}, "in_r²SCAN": {"bader_charge_without_and_with_the_hole_e": [-1.7, -1.48], "correction_for_the_hole's_images_already_included_eV": 2.89}}], "agreement_of_the_functionals": {"shifts_whose_sign_they_agree_on": 3, "shifts_whose_sign_they_disagree_on": 0, "their_mean_span": "0.06 eV, or 2% of the shifts' mean size"}, "clean_face's_top_atoms'_binding_energies_in_r²SCAN_eV": ["N bonded to 2 H and Si, 0.0 Å deep: 402.50"], "structure": {"about": "In Å, with z along the outward normal. The atoms with lines are numbered, and the rest of the species and the slab's nearest atoms follow.", "cell_ang": [[10.872, 0.0, 0.0], [0.0, 10.872, 0.0], [0.0, 0.0, 25.0]], "atoms": ["Mg1 0.00 0.00 0.00", "C2 0.45 -1.52 1.90", "C3 -1.21 2.92 0.32", "N4 0.88 1.50 -1.43", "C 0.59 -2.25 0.70", "C 1.44 -0.52 1.94", "C 2.21 -0.62 0.75", "C 1.68 -1.69 -0.02", "H -0.01 -3.09 0.40", "H -0.29 -1.71 2.67", "H 1.60 0.19 2.73", "H 3.06 -0.01 0.49", "H 2.08 -2.06 -0.95", "C -1.82 0.94 1.29", "C -0.82 1.96 1.27", "C -2.42 2.50 -0.26", "C -2.80 1.29 0.34", "H -1.89 0.14 2.01", "H 0.00 2.04 1.97", "H -0.67 3.84 0.10", "H -2.96 3.03 -1.03", "H -3.72 0.75 0.15", "H 1.62 1.90 -0.86", "H 0.10 2.17 -1.36", "Si 1.43 1.25 -3.11", "H -1.82 -6.09 -1.76", "H 0.78 -3.66 -1.81", "H 3.67 -0.75 -1.80", "N -1.50 -0.86 -1.44", "H -4.74 -9.02 -1.76", "H -2.16 -0.07 -1.38", "H -1.93 -1.60 -0.88", "Si 0.43 -3.16 -3.17", "Si 3.19 -0.41 -3.17", "Si -2.26 -5.81 -3.16", "Si -5.03 -8.58 -3.15", "Si -3.21 -7.64 -4.32", "Si -0.34 0.36 -4.38", "Si 2.24 -2.21 -4.35"]}, "run_times": ["the ground state of a slab in VASP, in PBEsol and then r²SCAN, with its answer to a field (109 atoms): 962 s on 16 vCPUs (Intel Xeon).", "the ground state of a slab in VASP, in PBEsol and then r²SCAN and then HSE06 (109 atoms): 957 s on 16 vCPUs (AMD EPYC).", "a core hole of a slab in VASP, in PBEsol and then r²SCAN, 4 runs (109 atoms): 306 to 434 s each on 16 vCPUs (AMD EPYC, Intel Xeon).", "a core hole of a slab in VASP, in PBEsol and then r²SCAN and then HSE06, 4 runs (109 atoms): 351 to 466 s each on 16 vCPUs (AMD EPYC)."]}